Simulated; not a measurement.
{"formula": "BaSc2Si3O10", "space_group": "P2_1/m", "property": "point defect", "of": {"defect": "N on O's site", "site": ["O", "4f", 0.4587, 0.1424, 0.1686]}, "method": {"name": "HSE06 supercell at one k-point, with the atoms held where r²SCAN left them after a search in PBEsol, and corrected for its size", "program": "VASP 6.6.1, with our DFT code for the band gap and the permittivities, and pydefect 0.10.1 for the correction"}, "notes": ["Charges from +1 to −1 were calculated, in a supercell of 96 atoms whose images lie 9.6 Å apart. There, at one mean-value k-point, away from Γ, VASP relaxed ten defect structures with PBEsol, and then, with r²SCAN, the best at each charge that the defect held. A relaxation stops, often at its first step in the second functional, once it is predicted to gain under 4 meV more in the first or 8 meV in the second, and that gain is counted. One that runs out of steps may have up to 50 meV left. The size correction (after Kumagai and Oba) uses a static permittivity of 9.6 to 10.5 by axis. Of three sites it is on the one that is lowest at a charge of −1, by 0.25 and 0.68 eV in PBEsol. Its other charges were started only there, and on another site its levels may differ. Of the six sites that O has, only three were calculated.", "Only the nearest neighbours are listed, so longer bonds may be left out.", "The remaining notes are on the crystal's structure and ground state.", "The gap in r²SCAN is typically 20 to 30% too narrow, by our tests."], "caution": "Some of these results are doubtful; see the notes after them.", "values": {"host_band_gap_eV": 6.84, "stable_charges": [0, -1], "further_charges_may_be_stable": true, "transition_levels": [{"charges": "0/-1", "above_valence_band_eV": 2.47, "below_conduction_band_eV": 4.37}]}, "structure": {"cell": {"a": 5.281, "b": 11.948, "c": 6.602, "beta": 107.19}, "sites": [["Ba", "2e", 0.2396, 0.25, 0.4758], ["Sc", "4f", 0.1518, 0.6018, 0.1777], ["Si", "2e", 0.427, 0.25, 0.0121], ["Si", "4f", 0.3028, 0.5537, 0.7104], ["O", "2e", 0.1238, 0.25, 0.8614], ["O", "2e", 0.6539, 0.25, 0.8928], ["O", "4f", 0.102, 0.5424, 0.8577], ["O", "4f", 0.1482, 0.6116, 0.4865], ["O", "4f", 0.4566, 0.0608, 0.6989], ["O", "4f", 0.4587, 0.1424, 0.1686]], "relaxed_in": "r²SCAN", "starting_structure": "a measured one from the Crystallography Open Database"}, "ground_state": {"method": "r²SCAN", "program": "our DFT code", "energy_above_hull_meV_per_atom": 0, "magnetic_order": "none"}, "notes_on_the_results": {"notes": ["VASP then ran HSE06 on three of the defect's structures and on the perfect cell, with the atoms held. Those are the states that were stable in r²SCAN or might become so, and the hybrid hasn't tested any other charge. The valence-band top is the perfect cell's highest level, moved by r²SCAN's step from its k-point to the true top, and the gap of 6.8 eV is HSE06's by our DFT code.", "The study in r²SCAN has these doubts. At a charge of +1, but for the move of the valence-band top to HSE06's, holes are bound hardly more deeply than in the perfect crystal, if at all, and may lie on the host. So that charge isn't counted. Whether a charge more positive than 0 is stable isn't known, since that turns on an energy that this method can't give. The hybrid ran only on its structures, so a level beside a charge of +1 isn't settled here either.", "As the Fermi level rises through the gap, the defect's charge goes from 0 to −1. (0/−1) lies 2.47 eV above the valence-band top and 4.37 eV below the conduction-band bottom. No positive state was found to be stable in the gap (though the crossing (+1/0) lies only 0.05 eV inside the valence band).", "Counting from the valence-band top, the study from r²SCAN's energies, in the same gap, has (+1/0) at 0.40 eV; (0/−1) at 2.50 eV. Not all of that study's levels are settled.", "At a charge of −1, it has 2 Si at 1.65 Å, where O had 2 Si at 1.63 to 1.66 Å. At a charge of 0, with one unpaired electron and 74% of the atoms' spin on one N, it has 2 Si at 1.71 Å, where O had 2 Si at 1.63 to 1.66 Å.", "At a charge of +1, HSE06 leaves a force of 1.1 eV/Å, net of any in the perfect cell, on an atom of a localised state that misses being stable by 0.05 eV, so that state might gain up to some tenths of an eV by relaxing.", "HSE06 often makes so wide a gap too narrow, by a few tenths of an eV or, in the widest, by over 2 eV, so levels may lie further from one edge or both than is given, and one just inside the true gap may be missed."], "on_the_method": {"known_error": "Only two deep acceptors' levels were checked, which were 0.06 and 0.13 eV deeper than measured."}}, "run_times": {"this_property": ["Our DFT code, r²SCAN single point (32 atoms, 24 k-points): 22 s on 4 vCPUs (AMD EPYC).", "Our DFT code, HSE06 single point with band energies (32 atoms, 12 k-points, bands at 3 k-points): 1.8 min on 16 vCPUs (AMD EPYC).", "Our DFT code, r²SCAN single point with band energies (32 atoms, 48 k-points, bands at 4 k-points): 25 s on 16 vCPUs (AMD EPYC).", "Our DFT code, r²SCAN DFPT Γ-point phonons, permittivity and Born charges with their ground state (32 atoms, 24 k-points, further k-points of its own for the field's response): 81 s on 16 vCPUs (AMD EPYC).", "pydefect, finite-size charge corrections, 12 runs: 2 s each on 4 vCPUs, summing to 24 s.", "Its runs, timed or not, include those on the perfect crystal, and the semilocal search for the defect's structures."]}}